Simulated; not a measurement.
{"formula": "Sc2Co3Ge", "space_group": "P6_3/mmc", "property": "magnetic ground state among collinear orders", "method": {"name": "r²SCAN", "program": "dft", "known_error": "On metals of V to Ni other than oxides and halides in our tests, it told rightly whether a magnet has a net moment or is an antiferromagnet in 82 of 96, made strong magnets' net moments 14% too large on average, and gave moments to 13 of 22 that have no magnetic order. Its competing phases and elements may have used any of our builds. Put on one zero, their energies agreed within 0.13 meV per atom in nine of ten, but about one magnetic run in fifty ended in another state."}, "notes": ["The moments are spins alone, and a site's is that within a sphere whose radius is about 0.4 of its atom's shortest bond.", "The polarisation is averaged over about 0.1 eV.", "Moments that are too large can reverse the polarisation's sign, as they do in iron.", "r²SCAN puts the magnetic metals Cr, Fe and Co too low in energy beside many of their compounds, so one that has been made can seem unstable, most of all where that element is among its competing phases.", "In our tests r²SCAN made most magnetic metals' net moments too large, a few by over half. A weak moment can be several times too large, and even a large one may not be real."], "caution": "Some of these results are doubtful; see the notes after them.", "values": {"magnetic_order": "ferromagnetic", "kind_of_order_is_decided_in_this_method": true, "net_moment_μB_per_formula_unit": 3.56, "magnetisation_T": 0.48, "site_moments_μB": {"Sc": -0.33, "Co": 1.64}, "spin_polarisation_at_fermi_level_percent": 2, "list_of_orders": [{"order": "parallel spins", "energy_meV_per_magnetic_atom": 0}, {"order": "spins opposed in none of the Co–Co pairs at 2.36 Å, none at 2.58 Å and half at 4.35 Å", "energy_meV_per_magnetic_atom": 5.0}, {"order": "spins opposed in none of the Co–Co pairs at 2.36 Å, none at 2.58 Å and all at 4.35 Å", "energy_meV_per_magnetic_atom": 8.8}, {"order": "spins opposed in none of the Co–Co pairs at 2.36 Å, 2/3 at 2.58 Å and 2/3 at 4.35 Å", "energy_meV_per_magnetic_atom": 63}]}, "structure": {"cell": {"a": 4.947, "c": 8.168}, "sites": [["Sc", "4f", "1/3", "2/3", 0.069], ["Co", "6h", 0.826, 0.652, 0.25], ["Ge", "2a", 0, 0, 0]], "relaxed_in": "r²SCAN", "starting_structure": "a calculated one from the Alexandria database"}, "ground_state": {"method": "r²SCAN", "program": "dft", "energy_above_hull_meV_per_atom": 15}, "notes_on_the_results": {"notes": ["By their coarse meshes of k-points, the list's energies can be several meV off.", "The opposed moments on Sc are too small to count in the order's name, and over 0.5 μB they would make it ferrimagnetic.", "This is the lowest state found from 12 collinear starts. The list's distances and energies, per Co, are from rougher runs with fewer k-points, on the structure relaxed from parallel spins. With the full k-points, and relaxed only where that promised a gain, the best other state lies 5.2 meV per Co higher. The list leaves out further states, from +65 up."]}}